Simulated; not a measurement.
{"formula": "LuIr3B2", "space_group": "P6/mmm", "property": "Bader charges", "method": {"name": "r²SCAN, with Bader's analysis of the density", "program": "our DFT code", "known_error": "In our tests on over 100 crystals, our DFT code's and VASP's mean charges of an element differed by 0.01 e in the median, and by about 0.3 e at most, in perchlorates, where our DFT code's match a calculation with all the electrons."}, "notes": ["A Bader charge is not an oxidation state: in a salt it's usually smaller, and in an alloy it also counts how the atoms share the space.", "Our own script averages the atoms' charges, and gives any maximum of the density on a bond between two like atoms of a non-metal or metalloid to those atoms.", "Electrons between the atoms, as in an electride, count as an atom's unless the density has a maximum there.", "The values leave out spin–orbit coupling."], "structure": {"cell": {"a": 5.418, "c": 3.107}, "sites": [["Lu", "1a", 0, 0, 0], ["Ir", "3g", 0.5, 0, 0.5], ["B", "2c", "1/3", "2/3", 0]], "relaxed_in": "r²SCAN", "starting_structure": "a calculated one from the Materials Project"}, "values": {"mean_charges_e": {"Lu": 1.79, "Ir": -0.64, "B": 0.06}, "mean_basin_volumes_Å3": {"Lu": 13.3, "Ir": 17.3, "B": 6.8}}, "ground_state": {"method": "r²SCAN", "program": "our DFT code", "energy_above_hull_meV_per_atom": 14, "magnetic_order": "none"}, "run_times": {"this_property": ["Our DFT code, r²SCAN single point with Bader charges (6 atoms, 1,296 k-points): 17 s on 4 vCPUs (AMD EPYC)."]}}